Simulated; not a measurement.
{"formula": "Sr5Bi3N", "space_group": "I4/mcm", "property": "band gap", "method": {"name": "HSE06, without phonons or spin–orbit coupling, but for the values that name the coupling", "program": "dft", "known_error": "In our tests on 56 compounds of Tl, Pb or Bi, HSE06 without spin–orbit coupling missed the measured gap by 0.5 eV on average, and was usually too wide."}, "notes": ["HSE06's band edges were sought on its k-mesh, at points where the ground state's bands lie at or near their edges, and where its own levels pointed to a narrower gap. So a place that symmetry doesn't fix is usually taken from those bands, and is only rough.", "The change that spin–orbit coupling makes to the gap is from HSE06 made self-consistent with it.", "In our tests on 16 gaps under 4 eV, HSE06 with the coupling was 0.2 eV narrower than measured on average, and it can be 1 eV narrower in an ionic crystal.", "Coordinates of k are in the reciprocal axes of the conventional cell."], "structure": {"cell": {"a": 8.585, "c": 16.332}, "sites": [["Sr", "4c", 0, 0, 0], ["Sr", "16l", 0.1518, 0.6518, 0.1611], ["Bi", "4a", 0, 0, 0.25], ["Bi", "8h", 0.3727, 0.8727, 0], ["N", "4b", 0, 0.5, 0.25]], "relaxed_in": "r²SCAN+rVV10", "starting_structure": "a calculated one from the Alexandria database"}, "values": {"band_gap_eV": 1.08, "gap_type": "direct", "valence_top_at": "near k = (0.25, 0.25, 0)", "conduction_bottom_at": "near k = (0.25, 0.25, 0)", "least_direct_gap_eV": 1.08, "band_gap_with_spin_orbit_eV": 0.84, "gap_type_with_spin_orbit": "indirect", "least_direct_gap_with_spin_orbit_eV": 0.89}, "ground_state": {"method": "r²SCAN+rVV10", "program": "dft", "energy_above_hull_meV_per_atom": 42, "band_gap_eV": 0.76, "band_gap_with_spin_orbit_eV": 0.66, "magnetic_order": "none"}, "notes_on_the_results": {"notes": ["The conduction bands are as low at a point near k = (0.42, 0, 0), to within 0.01 eV.", "The coupling changes the ground state's gap by at most a third, and on average narrows its direct gaps by under a third of the least one, so the bands are taken not to be inverted by it."]}, "run_times": {"this_property": ["HSE06 single point with band energies (18 atoms, 32 k-points, bands at 3 k-points): 25 s on 32 vCPUs (AMD EPYC).", "HSE06 single point with band energies, 2 runs (18 atoms): 33 s (16 k-points, bands at 4 k-points) and 34 s (9 k-points, bands at 6 k-points) on 16 vCPUs (AMD EPYC).", "HSE06+SOC single point with band energies (18 atoms, 16 k-points, bands at 2 k-points): 2.4 min on 32 vCPUs (AMD EPYC).", "Together these used 1.8 vCPU-hours."]}}